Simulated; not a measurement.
{"formula": "Zr3I2Br4", "space_group": "P3m1", "property": "spin–orbit splittings at the band edges", "method": {"name": "r²SCAN with spin–orbit coupling", "program": "dft", "known_error": "In our tests on 11 semiconductors with no atom heavier than tellurium, r²SCAN's split-off energies were typically 5% under the measured ones (in Carrier and Wei, arXiv:cond-mat/0403409), while its gaps are usually too narrow, and its spin splittings have had only one test against measurement (Sakano et al., arXiv:1205.3005)."}, "notes": ["The bands, and so the gap, were made self-consistent with spin–orbit coupling, with no atom moved.", "Coordinates of k are in the reciprocal axes of the conventional cell."], "caution": "The crystal's structure or ground state is in some doubt; see the notes after the results.", "values": {"r²SCAN_gap_without_the_coupling_eV": 0.53, "r²SCAN_gap_with_the_coupling_eV": 0.48, "valence_top_at": "H", "conduction_bottom_at": "near k = (0.14, 0.14, 0)", "valence_spin_splitting_meV": 100, "conduction_spin_splitting_meV": 10}, "structure": {"cell": {"a": 3.628, "c": 21.727}, "sites": [["Zr", "1a", 0, 0, 0], ["Zr", "1a", 0, 0, 0.3557], ["Zr", "1b", "1/3", "2/3", 0.6688], ["I", "1b", "1/3", "2/3", 0.0926], ["I", "1b", "1/3", "2/3", 0.9074], ["Br", "1a", 0, 0, 0.5863], ["Br", "1a", 0, 0, 0.7514], ["Br", "1b", "1/3", "2/3", 0.2732], ["Br", "1b", "1/3", "2/3", 0.4382]], "relaxed_in": "r²SCAN+rVV10", "starting_structure": "a calculated one from the Alexandria database"}, "ground_state": {"method": "r²SCAN+rVV10", "program": "dft", "energy_above_hull_meV_per_atom": 41, "magnetic_order": "none"}, "notes_on_the_results": {"notes": ["Without the coupling, neither edge is a threefold level that lies clear of the other bands, so no split-off energy is given.", "Spins at the valence edge: the band's two branches lie 100 meV apart, with their spins along [0 0 1]. The edge is a valley away from the k-points at which time reversal makes them meet, so it has no linear coefficient.", "Spins at the conduction edge: the band's two branches lie 9.9 meV apart. The edge is a valley away from the k-points at which time reversal makes them meet, so it has no linear coefficient.", "The remaining notes are on the crystal's structure and ground state.", "At its size, the gap in r²SCAN+rVV10 is typically 20 to 40% too narrow, by our tests, and can be under half the real one."]}, "run_times": {"this_property": ["r²SCAN single point, 2 runs (9 atoms): 8 s (98 k-points) and 11 s (200 k-points) on 4 vCPUs (AMD EPYC).", "r²SCAN single point with band energies, 3 runs (9 atoms, 144 k-points): from 12 s (bands at 16 k-points) to 37 s (bands at 62 k-points) on 4 vCPUs (Intel Xeon), summing to 73 s.", "r²SCAN+SOC single point with band energies (9 atoms, 144 k-points, with a search for the band edges over many further k-points): 25 s on 16 vCPUs (AMD EPYC).", "Together these used 13 vCPU-minutes."]}}